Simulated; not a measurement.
{"property": "adsorption energy", "adsorbate": "HNMe2", "adsorbate_name": "dimethylamine", "adsorbate_formula": "C2H7N", "surface": "bare θ-TaN(0001), ending in Ta", "series": ["Adsorption of ammonia and the methylamines on bare θ-TaN(0001), ending in Ta, changing the number of methyl groups"], "definition": "The energy of the slab with one adsorbate, less those of the relaxed clean slab and the free adsorbate, so that a negative one means binding. It has no zero-point, thermal or spin–orbit term.", "method": "Plane-wave PAW DFT, with a dipole correction and Gaussian smearing of 0.2 eV, extrapolated to none. r²SCAN+rVV10 relaxed the slabs at a cutoff of 570 eV with a shifted 2×2 mesh, and their energies are single points with a shifted 3×3 mesh. rev-vdW-DF2 and vdW-DF2 each relaxed the lowest structure and its references again, with no search of its own (so a looser form may be lower in it) and with the slab scaled to its own lattice, at 510 eV (570 for vdW-DF2). The free adsorbate is in a box, at Γ with 0.01 eV of smearing, relaxed from a conformer that the learned potential OrbMol chose. The DFT code's cutoffs are the middle of a smooth edge, and its single points have its search for lower electronic states. The slab's runs have no spin.", "slab": "The slab was cut from the bulk crystal, with 7 atomic layers, and Ta outermost on both sides. The lowest 3 are held at the bulk's places. Its cell has 48 Ta and 36 N, and one adsorbate on one side, which is 1.12 per nm².", "search": "The learned potential PET-MAD with D3 and another learned potential proposed poses from 240 starts and 48 further moves. DFT took a few steps in 10 trials, and went on to relax 4. The search was for the whole molecule, and didn't look for its reactions, whose products may lie much lower. Starts were put in contact, so a barrier may lie between the gas and a structure here.", "known_errors": "Against 5 measured energies of small molecules on RuO₂, IrO₂ and TiN, r²SCAN+rVV10 failed our check. It missed them by 0.47 eV on average (41% of their mean), mostly binding too strongly. The other methods' errors in the energies were 31% in rev-vdW-DF2, 17% in vdW-DF2 and 36% in RPBE. Against the RPA on its own structures, on Cu, Ru, Mo and TiN, r²SCAN+rVV10 bound molecules more strongly by 0.42 eV on average (44%, in 38 cases), and atoms and radicals by 0.45 eV (12%, in 17). rev-vdW-DF2 did so by 21% and 13%. In 70 random cases, two searches that were at least as thorough as this one differed by over 0.05 eV in five (by up to 1.2 eV, or about 50%), and in a sixth only one of them found a minimum with the molecule whole. So a lower structure is missed in a few per cent or more. In 25 cases, 1.3 to 2 times the area moved the energy by 0.02 eV on average (1%), and 0.19 at most. On ten metallic faces two more held layers moved CO's and O's energies by 0.06 eV on average (2%), and by 0.13 at most.", "notes": ["θ-TaN has the structure of WC, and isn't the usual hexagonal phase, ε. Barrier films are mostly cubic or amorphous.", "The energies here count from a higher, metastable form."], "adsorption_energy_eV": {"r²SCAN+rVV10": -1.54, "rev-vdW-DF2": -1.36, "vdW-DF2": -1.07}, "agreement": "The 3 functionals agree on the sign. They span 0.47 eV, or 31% of r²SCAN+rVV10's value.", "log10_of_the_desorption_rate_per_s": {"about": "Only an estimate, which takes the binding energy for the barrier. Its prefactor of 1e16 per second is assumed, and could be off by two or three powers of ten. Each 0.1 eV of error in the energy is about another, and r²SCAN+rVV10 mostly binds too strongly, so the true rate is probably higher, and may lie outside the range. A reaction may come first.", "150 °C": {"r²SCAN+rVV10": -2, "range_over_the_functionals": [-2, 3]}, "300 °C": {"r²SCAN+rVV10": 2, "range_over_the_functionals": [2, 7]}}, "in_r²SCAN+rVV10": {"geometry": {"about": "A bond here is a distance within 0.4 Å of the sum of two covalent radii, or 0.3 Å with H.", "binding": "Its N is bonded to 1 Ta of the surface.", "bonds_to_the_surface": {"adsorbate N (which had bonds to 2 C and 1 H) to surface Ta (which had 3 N among its neighbours)": {"ang": [2.32], "bond_index_ICOBI": [0.43]}}, "height_of_its_lowest_N_over_the_outermost_Ta_ang": 2.44, "its_most_changed_bonds_free_and_adsorbed_ang": {"C–N": [[1.452, 1.478], [1.452, 1.478]], "N–H": [[1.012, 1.022]]}, "angles_free_and_adsorbed_deg": {"at its bonded N": [[109.4, 109.4, 112.1], [107.3, 107.3, 109.1]]}, "largest_move_in_the_slab_but_for_H_ang": {"Ta": 0.12}, "shortest_distance_to_its_periodic_images_ang": 6.46}, "parts_of_the_energy_eV": {"straining_the_slab": 0.14, "straining_the_adsorbate": 0.04, "between_its_periodic_images_without_the_slab": 0.0, "joining_the_two_in_those_shapes": -1.72}, "rVV10's_term_within_the_whole_eV": -0.35, "bader_charges_e": {"net_on_the_adsorbate's_atoms": -0.03, "at_its_closest_bonds_before_and_after": {"adsorbate N (which had bonds to 2 C and 1 H)": [-1.03, -1.12], "surface Ta (which had 3 N among its neighbours)": [0.79, 0.95]}}, "dipole_of_the_free_adsorbate_debye": 0.97, "work_function_clean_and_covered_eV": [5.23, 3.99], "d_band_centre_of_the_clean_site_from_the_fermi_level_eV": {"Ta": 1.42}, "structure": {"about": "In Å, from the slab's nearest atom, with z along the outward normal.", "cell_ang": [[10.15, 0.0, 0.0], [-5.075, 8.79, 0.0], [0.0, 0.0, 30.0]], "adsorbate": ["C -0.84 0.98 3.01", "N -0.05 -0.06 2.32", "C 1.25 -0.21 3.02", "H -1.86 1.00 2.60", "H -0.89 0.78 4.08", "H -0.38 1.96 2.85", "H -0.55 -0.94 2.42", "H 1.78 -1.08 2.62", "H 1.09 -0.35 4.10", "H 1.85 0.68 2.86"], "nearest_atoms_of_the_slab": ["Ta 0.00 0.00 0.00", "Ta -2.56 1.46 -0.12", "Ta 2.55 -1.49 -0.12", "Ta 0.01 2.95 -0.13", "Ta 2.55 1.48 -0.13", "Ta -2.56 -1.47 -0.13", "Ta 0.01 -2.96 -0.13", "N -1.69 0.00 -1.57", "N 0.84 -1.46 -1.57", "N 0.84 1.46 -1.57"]}}, "as_the_other_functionals_relaxed_it": {"rev-vdW-DF2": {"lattice_longer_by_percent": 0.3, "bond_from_its_N_to_Ta_ang": 2.34}, "vdW-DF2": {"lattice_longer_by_percent": 2.7, "bond_from_its_N_to_Ta_ang": 2.44}}, "orbital_levels_from_the_vacuum_eV": {"about": "An empty level within 1.2 eV of the vacuum is left out.", "r²SCAN+rVV10": {"free_adsorbate": {"highest_filled": -5.28}}}, "runs_below": "They are those on the slab with its adsorbate, and any that ran out of memory. The references' had like inputs, and are left out with their warnings. The first steps were stopped after six on purpose, which the DFT code can call a failure.", "run_times": ["relaxations with a learned potential, and not DFT (94 atoms): 18 s on one shared H100.", "search for poses with the learned potential PET-MAD-S 1.6.0 and D3 (94 atoms): 617 s on 16 vCPUs (Intel Xeon).", "r²SCAN+rVV10 first steps from several poses in the DFT code, 3 runs (94 atoms): 891 to 1,286 s each on 8 vCPUs (AMD EPYC).", "r²SCAN+rVV10 relaxation, 3 runs (94 atoms): 488 to 1,011 s each on 8 vCPUs (AMD EPYC).", "run in the DFT code that needed more memory, 2 runs: 670 to 762 s each on 8 vCPUs (AMD EPYC).", "r²SCAN+rVV10 single point (94 atoms): 1,078 s on 16 vCPUs (AMD EPYC).", "rev-vdW-DF2 relaxation (94 atoms): 215 s on 8 vCPUs (AMD EPYC).", "rev-vdW-DF2 single point (94 atoms): 140 s on 8 vCPUs (AMD EPYC).", "vdW-DF2 relaxation (94 atoms): 593 s on 8 vCPUs (AMD EPYC).", "vdW-DF2 single point (94 atoms): 191 s on 8 vCPUs (AMD EPYC)."]}